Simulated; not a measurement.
{"formula": "Cu2GaAlTe4", "space_group": "I-4", "property": "point defect", "of": {"defect": "interstitial H"}, "method": {"name": "HSE06 supercell at one k-point, with the atoms held where r²SCAN+rVV10 left them after a search in PBEsol, and corrected for its size", "program": "VASP 6.6.1, with our DFT code for the band gap and the permittivities, and pydefect 0.10.1 for the correction", "known_error": "Hydrogen's levels were 0.09 eV from measured ones on average in eight semiconductors."}, "notes": ["Charges from +1 to −3 were calculated, in a supercell of 48 atoms whose images lie 11.2 Å apart. There, at one mean-value k-point, away from Γ, VASP relaxed 15 defect structures with PBEsol, and then, with r²SCAN+rVV10, the best at each charge that the defect held. A relaxation stops, often at its first step in the second functional, once it is predicted to gain under 4 meV more in the first or 8 meV in the second, and that gain is counted. One that runs out of steps may have up to 50 meV left. The size correction (after Kumagai and Oba) uses a static permittivity of 11.4 to 12.0 by axis.", "Only its likeliest places were calculated, so a lower one may have been missed. Only the nearest neighbours are listed, so longer bonds may be left out.", "The remaining notes are on the crystal's structure and ground state.", "r²SCAN+rVV10 puts Cu's and Ag's filled d levels too high, so such a compound's gap is typically 0.6 to 1.1 eV too narrow, and can close.", "With spin–orbit coupling a gap in r²SCAN+rVV10 is usually too narrow, so it needn't be nearer the real one than the gap without."], "structure": {"cell": {"a": 6.009, "c": 11.95}, "sites": [["Cu", "2a", 0, 0, 0], ["Cu", "2c", 0, 0.5, 0.25], ["Ga", "2b", 0, 0, 0.5], ["Al", "2d", 0, 0.5, 0.75], ["Te", "8g", 0.2395, 0.2497, 0.1253]], "relaxed_in": "r²SCAN+rVV10", "starting_structure": "a calculated one from the Open Quantum Materials Database"}, "values": {"host_band_gap_eV": 1.59, "stable_charges": [1, -1], "transition_levels": [{"charges": "+1/-1", "above_valence_band_eV": 0.57, "below_conduction_band_eV": 1.02}]}, "ground_state": {"method": "r²SCAN+rVV10", "program": "our DFT code", "energy_above_hull_meV_per_atom": 1, "magnetic_order": "none"}, "notes_on_the_results": {"notes": ["VASP then ran HSE06 on four of the defect's structures and on the perfect cell, with the atoms held. Those are the states that were stable in r²SCAN or might become so, and the hybrid hasn't tested any other charge. The valence-band top is the perfect cell's highest level, moved by r²SCAN's step from its k-point to the true top, and the gap of 1.6 eV is HSE06's by our DFT code. These values leave out spin–orbit coupling, which narrows the ground state's gap by 0.16 eV.", "As the Fermi level rises through the gap, the defect's charge goes from +1 to −1. (+1/−1) lies 0.57 eV above the valence-band top and 1.02 eV below the conduction-band bottom. It takes more than one electron at once (negative U), and there the charge 0 lies 0.53 eV higher by a hydrogen-like estimate.", "Counting from the valence-band top, the study from r²SCAN+rVV10's energies, in the same gap, has (+1/−1) at 0.54 eV.", "At a charge of +1, it has 1 Cu at 1.69 Å and 1 Te at 1.77 Å. At a charge of −1, it has 1 Al at 1.71 Å and 1 Ga at 1.87 Å."]}, "run_times": {"this_property": ["Our DFT code, r²SCAN single point, 2 runs (8 atoms): 13 s (4×4×4 k-mesh) and 22 s (200 k-points) on 4 vCPUs.", "Our DFT code, r²SCAN single point with band energies, 3 runs (8 atoms): from 12 s (5×5×5 k-mesh, bands at 4 k-points) to 27 s (4×4×4 k-mesh, bands at 62 k-points) on 4 vCPUs (AMD EPYC), summing to 55 s.", "Our DFT code, HSE06 single point with band energies (8 atoms, 75 k-points, bands at 4 k-points): 96 s on 16 vCPUs (AMD EPYC).", "Our DFT code, r²SCAN DFPT Γ-point phonons, permittivity and Born charges with their ground state (8 atoms, 5×5×5 k-mesh, 8×8×8 k-mesh for the density and further k-points of its own for the field's response): 89 s on 16 vCPUs (AMD EPYC).", "pydefect, finite-size charge corrections, 20 runs: 2 to 4 s each on 4 vCPUs, summing to 46 s.", "Its runs, timed or not, include those on the perfect crystal, and the semilocal search for the defect's structures."]}}